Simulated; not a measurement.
{"series": "A metal's adatom takes a ligand from the terrace and desorbs (the element that it takes: F; the atoms of that element that it already has: 0; its other ligands, which are O atoms: 2; the atoms of that element on the cell's terrace: 1)", "what_changes": "the metal and its face", "about": "These values are gathered from the members' own records, and the series may have further members that aren't given here. A pair of members is compared in the methods that have both. The methods disagree on it if two put it in opposite orders, each by more than any stated margin, and it's otherwise too close to tell if one is within that margin. Signs are counted likewise. A percentage is null where the mean size is within the margin. Agreement between methods doesn't show that they're right.", "quantities": [{"quantity": "the barrier to the ligand's uptake, from the lowest earlier minimum, in eV", "methods_and_checks": [{"for": ["Mo on Mo(110)", "Ru on Ru(0001)", "W on W(110)"], "about": "Plane-wave PAW DFT on slabs in the DFT code, with no zero-point terms. A learned potential proposed the structures, r²SCAN+rVV10 converged them, and any other method is a single point on those. This sort of step hasn't been checked against measurements. In a related check of 14 measured bonds of H, O, Cl and I atoms to metals, r²SCAN+rVV10 overbound by a mean 12% (28% in the four with a halogen), where RPBE erred by 5%. RPBE has no dispersion term, so can put a state that dispersion binds, as it does a large adsorbed molecule, far too high. The methods' agreement is therefore also counted without it. Each member's path starts from just one arrangement. So a difference of several tenths of an eV, or as much as a barrier itself, may only reflect the side from which the ligand comes, or a missed path."}, {"for": ["Ru on Ru(10-10)"], "about": "Plane-wave PAW DFT on slabs in the DFT code, with no zero-point terms. A learned potential proposed the structures, r²SCAN+rVV10 converged them, and any other method is a single point on those. This sort of step hasn't been checked against measurements. In a related check of 14 measured bonds of H, O, Cl and I atoms to metals, r²SCAN+rVV10 overbound by a mean 12% (28% in the four with a halogen), where RPBE erred by 5%. The methods' agreement is therefore also counted without them. Each member's path starts from just one arrangement. So a difference of several tenths of an eV, or as much as a barrier itself, may only reflect the side from which the ligand comes, or a missed path."}], "members": [{"member": "Mo on Mo(110)", "note": "Its own record lists a doubt. It counts from a form of the surface 0.12 eV below the prepared one. One of its adsorbed product's ligands still sits in a hollow of the terrace. The barrier counts from before a move of 2.6 Å to the path's start, whose own saddle wasn't located. Its path ends 0.46 eV above the lowest adsorbed product found. ", "r²SCAN+rVV10": 0.72, "rev-vdW-DF2": 0.65, "RPBE": 0.56}, {"member": "Ru on Ru(0001)", "note": "Its own record lists a doubt. The barrier counts from before a move of 5.4 Å to the path's start, whose own saddle wasn't located. ", "r²SCAN+rVV10": 0.57, "rev-vdW-DF2": 0.53, "RPBE": 0.45}, {"member": "Ru on Ru(10-10)", "note": "Its own record lists a doubt.", "r²SCAN+rVV10": 0.74, "rev-vdW-DF2": 0.7, "RPBE": 0.64}, {"member": "W on W(110)", "note": "Its own record lists a doubt. One of its adsorbed product's ligands still sits in a hollow of the terrace. The barrier counts from before a move of 1.7 Å to the path's start, whose own saddle wasn't located. ", "r²SCAN+rVV10": 0.91, "rev-vdW-DF2": 0.85, "RPBE": 0.96}], "agreement": {"margin": 0.03, "rev-vdW-DF2 against r²SCAN+rVV10": {"on_each_member's_sign": {"agree": 4, "disagree": 0}, "on_each_pair's_order": {"agree": 5, "disagree": 0, "too_close_to_tell": 1}, "mean_difference": -0.0525, "mean_absolute_difference_as_percent_of_the_mean_size": 7.1, "mean_absolute_difference_in_changes_between_members_as_percent_of_their_mean_size": 10.6}, "RPBE against r²SCAN+rVV10": {"on_each_member's_sign": {"agree": 4, "disagree": 0}, "on_each_pair's_order": {"agree": 5, "disagree": 0, "too_close_to_tell": 1}, "mean_difference": -0.0825, "mean_absolute_difference_as_percent_of_the_mean_size": 14.6, "mean_absolute_difference_in_changes_between_members_as_percent_of_their_mean_size": 62.5}}}, {"quantity": "the reaction energy of the ligand's uptake, to the lowest adsorbed product found, in eV", "methods_and_checks": [{"for": ["Mo on Mo(110)", "Ru on Ru(0001)", "W on W(110)"], "about": "Plane-wave PAW DFT on slabs in the DFT code, with no zero-point terms. A learned potential proposed the structures, r²SCAN+rVV10 converged them, and any other method is a single point on those. This sort of step hasn't been checked against measurements. In a related check of 14 measured bonds of H, O, Cl and I atoms to metals, r²SCAN+rVV10 overbound by a mean 12% (28% in the four with a halogen), where RPBE erred by 5%. RPBE has no dispersion term, so can put a state that dispersion binds, as it does a large adsorbed molecule, far too high. The methods' agreement is therefore also counted without it."}, {"for": ["Ru on Ru(10-10)"], "about": "Plane-wave PAW DFT on slabs in the DFT code, with no zero-point terms. A learned potential proposed the structures, r²SCAN+rVV10 converged them, and any other method is a single point on those. This sort of step hasn't been checked against measurements. In a related check of 14 measured bonds of H, O, Cl and I atoms to metals, r²SCAN+rVV10 overbound by a mean 12% (28% in the four with a halogen), where RPBE erred by 5%. The methods' agreement is therefore also counted without them."}], "members": [{"member": "Mo on Mo(110)", "note": "Its own record lists a doubt. It counts from a form of the surface 0.12 eV below the prepared one. One of its adsorbed product's ligands still sits in a hollow of the terrace.", "r²SCAN+rVV10": 0.09, "rev-vdW-DF2": 0.01, "RPBE": -0.23}, {"member": "Ru on Ru(0001)", "note": "Its own record lists a doubt.", "r²SCAN+rVV10": -0.1, "rev-vdW-DF2": -0.2, "RPBE": -0.4}, {"member": "Ru on Ru(10-10)", "note": "Its own record lists a doubt.", "r²SCAN+rVV10": 0.56, "rev-vdW-DF2": 0.48, "RPBE": 0.37}, {"member": "W on W(110)", "note": "Its own record lists a doubt. One of its adsorbed product's ligands still sits in a hollow of the terrace.", "r²SCAN+rVV10": -0.16, "rev-vdW-DF2": -0.15, "RPBE": -0.2}], "agreement": {"margin": 0.03, "rev-vdW-DF2 against r²SCAN+rVV10": {"on_each_member's_sign": {"agree": 3, "disagree": 0, "too_close_to_tell": 1}, "on_each_pair's_order": {"agree": 5, "disagree": 1}, "mean_difference": -0.0625, "mean_absolute_difference_as_percent_of_the_mean_size": 29.7, "mean_absolute_difference_in_changes_between_members_as_percent_of_their_mean_size": 14.0}, "RPBE against r²SCAN+rVV10": {"on_each_member's_sign": {"agree": 3, "disagree": 1}, "on_each_pair's_order": {"agree": 4, "disagree": 1, "too_close_to_tell": 1}, "mean_difference": -0.213, "mean_absolute_difference_as_percent_of_the_mean_size": 93.4, "mean_absolute_difference_in_changes_between_members_as_percent_of_their_mean_size": 40.4}}}, {"quantity": "the desorption energy of the lowest adsorbed product found, in eV", "methods_and_checks": [{"for": ["Mo on Mo(110)", "Ru on Ru(0001)", "W on W(110)"], "about": "Plane-wave PAW DFT on slabs in the DFT code, with no zero-point terms. A learned potential proposed the structures, r²SCAN+rVV10 converged them, and any other method is a single point on those. This sort of step hasn't been checked against measurements. In a related check of 14 measured bonds of H, O, Cl and I atoms to metals, r²SCAN+rVV10 overbound by a mean 12% (28% in the four with a halogen), where RPBE erred by 5%. RPBE has no dispersion term, so can put a state that dispersion binds, as it does a large adsorbed molecule, far too high. The methods' agreement is therefore also counted without it."}, {"for": ["Ru on Ru(10-10)"], "about": "Plane-wave PAW DFT on slabs in the DFT code, with no zero-point terms. A learned potential proposed the structures, r²SCAN+rVV10 converged them, and any other method is a single point on those. This sort of step hasn't been checked against measurements. In a related check of 14 measured bonds of H, O, Cl and I atoms to metals, r²SCAN+rVV10 overbound by a mean 12% (28% in the four with a halogen), where RPBE erred by 5%. The methods' agreement is therefore also counted without them."}], "members": [{"member": "Mo on Mo(110)", "note": "Its own record lists a doubt. One of its adsorbed product's ligands still sits in a hollow of the terrace.", "r²SCAN+rVV10": 5.7, "rev-vdW-DF2": 5.31, "RPBE": 3.8}, {"member": "Ru on Ru(0001)", "note": "Its own record lists a doubt.", "r²SCAN+rVV10": 5.08, "rev-vdW-DF2": 4.65, "RPBE": 3.18}, {"member": "Ru on Ru(10-10)", "note": "Its own record lists a doubt.", "r²SCAN+rVV10": 6.13, "rev-vdW-DF2": 5.85, "RPBE": 4.45}, {"member": "W on W(110)", "note": "Its own record lists a doubt. One of its adsorbed product's ligands still sits in a hollow of the terrace.", "r²SCAN+rVV10": 5.64, "rev-vdW-DF2": 5.18, "RPBE": 3.85}], "agreement": {"margin": 0.03, "all methods but RPBE": {"on_each_member's_sign": {"agree": 4, "disagree": 0}, "on_each_pair's_order": {"agree": 6, "disagree": 0}}, "all methods": {"on_each_member's_sign": {"agree": 4, "disagree": 0}, "on_each_pair's_order": {"agree": 5, "disagree": 1}}, "rev-vdW-DF2 against r²SCAN+rVV10": {"on_each_member's_sign": {"agree": 4, "disagree": 0}, "on_each_pair's_order": {"agree": 6, "disagree": 0}, "mean_difference": -0.39, "mean_absolute_difference_as_percent_of_the_mean_size": 6.9, "mean_absolute_difference_in_changes_between_members_as_percent_of_their_mean_size": 18.1}, "RPBE against r²SCAN+rVV10": {"on_each_member's_sign": {"agree": 4, "disagree": 0}, "on_each_pair's_order": {"agree": 5, "disagree": 1}, "mean_difference": -1.82, "mean_absolute_difference_as_percent_of_the_mean_size": 32.2, "mean_absolute_difference_in_changes_between_members_as_percent_of_their_mean_size": 24.0}}}, {"quantity": "the reaction energy, to the product in the gas, in eV", "methods_and_checks": [{"for": ["Mo on Mo(110)", "Ru on Ru(0001)", "W on W(110)"], "about": "Plane-wave PAW DFT on slabs in the DFT code, with no zero-point terms. A learned potential proposed the structures, r²SCAN+rVV10 converged them, and any other method is a single point on those. This sort of step hasn't been checked against measurements. In a related check of 14 measured bonds of H, O, Cl and I atoms to metals, r²SCAN+rVV10 overbound by a mean 12% (28% in the four with a halogen), where RPBE erred by 5%. RPBE has no dispersion term, so can put a state that dispersion binds, as it does a large adsorbed molecule, far too high. The methods' agreement is therefore also counted without it."}, {"for": ["Ru on Ru(10-10)"], "about": "Plane-wave PAW DFT on slabs in the DFT code, with no zero-point terms. A learned potential proposed the structures, r²SCAN+rVV10 converged them, and any other method is a single point on those. This sort of step hasn't been checked against measurements. In a related check of 14 measured bonds of H, O, Cl and I atoms to metals, r²SCAN+rVV10 overbound by a mean 12% (28% in the four with a halogen), where RPBE erred by 5%. The methods' agreement is therefore also counted without them."}], "members": [{"member": "Mo on Mo(110)", "note": "Its own record lists a doubt. It counts from a form of the surface 0.12 eV below the prepared one. One of its adsorbed product's ligands still sits in a hollow of the terrace.", "r²SCAN+rVV10": 5.79, "rev-vdW-DF2": 5.31, "RPBE": 3.57}, {"member": "Ru on Ru(0001)", "note": "Its own record lists a doubt.", "r²SCAN+rVV10": 4.99, "rev-vdW-DF2": 4.45, "RPBE": 2.79}, {"member": "Ru on Ru(10-10)", "note": "Its own record lists a doubt.", "r²SCAN+rVV10": 6.69, "rev-vdW-DF2": 6.33, "RPBE": 4.83}, {"member": "W on W(110)", "note": "Its own record lists a doubt. One of its adsorbed product's ligands still sits in a hollow of the terrace.", "r²SCAN+rVV10": 5.48, "rev-vdW-DF2": 5.03, "RPBE": 3.64}], "agreement": {"margin": 0.03, "all methods but RPBE": {"on_each_member's_sign": {"agree": 4, "disagree": 0}, "on_each_pair's_order": {"agree": 6, "disagree": 0}}, "all methods": {"on_each_member's_sign": {"agree": 4, "disagree": 0}, "on_each_pair's_order": {"agree": 5, "disagree": 1}}, "rev-vdW-DF2 against r²SCAN+rVV10": {"on_each_member's_sign": {"agree": 4, "disagree": 0}, "on_each_pair's_order": {"agree": 6, "disagree": 0}, "mean_difference": -0.458, "mean_absolute_difference_as_percent_of_the_mean_size": 8.0, "mean_absolute_difference_in_changes_between_members_as_percent_of_their_mean_size": 10.5}, "RPBE against r²SCAN+rVV10": {"on_each_member's_sign": {"agree": 4, "disagree": 0}, "on_each_pair's_order": {"agree": 5, "disagree": 1}, "mean_difference": -2.03, "mean_absolute_difference_as_percent_of_the_mean_size": 35.4, "mean_absolute_difference_in_changes_between_members_as_percent_of_their_mean_size": 27.4}}}]}